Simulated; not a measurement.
{"film": "amorphous In–Ga–Zn oxide (In:Ga:Zn = 5:1:6)", "defect": "one added H", "method": "Plane-wave PAW DFT in VASP 6.6.1, with the potentials In_d, Ga_d_GW, Zn, O and H, at 450 eV, in a periodic amorphous cell of about 72 metal atoms, made self-consistent at the one k-point (¼, ¼, ¼). Each run begins with a rough one in PBEsol, which in a charged cell gives a BRMIX warning, as it starts from neutral atoms. Every run is a single point at a structure that r²SCAN relaxed in our DFT code, in a cell that a learned potential had quenched. A defect's structure is a minimum from a search about one site. It needn't be the lowest there, nor its charge the stable one. The cell has one defect for about 100 O, and a uniform background cancels any charge. Its O are matched to the perfect film's by the least movement, which also names any vacant site, and a distance from the defect is from the nearest of that site and its H. r²SCAN and LAK are meta-GGAs, and HSE06 is a screened hybrid. A quadrupole coupling, as NMR sees it, is C_Q = eQV_zz/h, where V_zz is the largest principal value in size of the electric field gradient at the nucleus, with the atoms at rest and no spin. η is that tensor's asymmetry, from 0 to 1, and near 1 the sign of C_Q means little. Q is 2.85783 for ²H, −25.58 for ¹⁷O, 772 for ¹¹⁵In, 107 for ⁷¹Ga and 122 for ⁶⁷Zn, in mb (Pyykkö, Mol. Phys. 116, 1328, 2018), the last good to 8%. The cores are frozen, so their polarisation is left out. The atoms described are any H, any hydroxyl's O, the nearest metal to any H on metal and, where electrons are trapped, the nearby metal or pair of metals whose spheres gain most s electrons in r²SCAN. Beside an H, those must also match the metals that hold the electrons in our DFT code. If that leaves no O or no metal, the most changed one is added, which is that within 4 Å whose 1s level the defect moves most, up or down. In, Ga and Zn count as bonded to O within 2.65, 2.35 and 2.5 Å, and to H within 2.45, 2.2 and 2.25, and H to O within 1.3.", "film's_making": "The film is modelled by 7 cubic, periodic and stoichiometric cells of 162 atoms, with no surface and no hydrogen of their own. A learned potential cooled each from a melt, at 10 K/ps from 1,900 to 700 K, at no pressure. 1 more of this film's cells was dropped for beginning to crystallise. r²SCAN relaxed the cells to zero pressure, though a cube keeps a shear stress of about 1 GPa, and aged them: it put a vacancy (neutral, and +2) or a proton at each O, or a hydride beside each metal atom, relaxed, undid that and relaxed again, and kept any form that was over 0.04 eV lower with no O–O or metal–metal bond. A wider search can still find lower ones. A sputtered or ALD film isn't made so, and its structure may differ.", "known_errors": "Against PySCF's r²SCAN with all electrons in 11 small molecules, the gradients at In, Ga and Zn were on average 10 to 12% too small with the usual potentials, and 2 to 4% with semicore ones, which free the next s and p shells. With either they were about 4% too small at O, and 3% too large at H. In four cells of amorphous InGaZnO₄, semicore potentials raised In's by 10%, Ga's by 9% and Zn's by 4%. No value here is corrected for that. In five defects' cells with the usual potentials, a cutoff of 600 eV or four k-points moved an element's in r²SCAN by under 1% on average. No larger cell was tried, and no second code has repeated a film.", "lab_check": "Against seven measured couplings of Zn, Ga and O in crystalline oxides and hydroxides, r²SCAN's median miss was 20%, which misses our bar of 15%, LAK's 20% and HSE06's 18%. r²SCAN's were 20 to 26% too small at three Ga, 43% at the one Zn, and up to 17% too large at three O. With semicore potentials, which we tried afterwards, its median miss was 18%. We found none at In or H, or in a film.", "series": "Quadrupole couplings: added H atoms in amorphous In–Ga–Zn oxide (In:Ga:Zn = 5:1:6)", "cell": {"name": "cell 3, site 79", "atoms_with_no_defect": "In30 Ga6 Zn36 O90", "side_Å": 12.78, "film's_density_g/cm³": 6.14}, "charge": "+1", "hydrogen_is": "a hydroxyl", "atoms_within_4_Å_of_the_defect_or_described_below,_by_their_numbers_in_this_cell,_xyz_in_Å": "H 162: 0.00 0.00 0.00; O 146: -0.88 0.25 -0.39; O 72: 1.58 -0.58 0.37; Zn 53: -0.40 1.95 -1.52; In 8: -1.51 -2.01 -0.50; O 79: -1.41 -1.49 1.58; In 14: -2.29 0.45 1.39; O 117: 0.34 -2.72 -1.18; In 9: 2.87 -0.16 -1.22; O 156: 0.21 3.16 -0.19; Ga 35: 2.50 -0.14 1.96; Zn 65: -0.28 -1.07 3.20; In 6: 2.00 -2.77 0.64; O 118: 1.24 0.14 3.26; O 109: 2.84 2.01 -1.06; O 83: -1.46 0.66 3.28; O 160: 2.02 -0.55 -3.03; O 134: -2.30 -1.50 -2.47; O 107: -2.16 1.93 -2.38; Zn 71: 0.03 1.91 3.30; In 18: 2.10 3.20 0.73; O 137: -3.09 2.30 0.85; Zn 70: 1.29 -2.32 -2.92", "nuclei": [{"nucleus": "²H of atom 162", "is": "a hydroxyl's H", "neighbours_(and_how_many_O_each_metal_has)": "nearest O at 0.998 and 1.73 Å; its O has Zn at 2.10 Å (4 O), In at 2.28 Å (5 O), In at 2.36 Å (6 O)", "C_Q_MHz": {"r²SCAN": 0.201, "LAK": 0.199, "HSE06": 0.202}, "η": {"r²SCAN": 0.05, "LAK": 0.05, "HSE06": 0.05}}, {"nucleus": "¹⁷O of atom 146", "is": "a hydroxyl's O", "neighbours_(and_how_many_O_each_metal_has)": "Zn at 2.10 Å (4 O), In at 2.28 Å (5 O), In at 2.36 Å (6 O); H at 0.998 Å", "from_the_defect_Å": 1.0, "in_the_perfect_film": "Zn at 1.96 Å (4 O), In at 2.02 Å (4 O), In at 2.12 Å (5 O)", "moved_from_there_Å": 0.4, "in_the_perfect_film_in_r²SCAN": {"C_Q_MHz": 5.42, "η": 0.18}, "C_Q_MHz": {"r²SCAN": -3.98, "LAK": -4.24, "HSE06": -4.04}, "η": {"r²SCAN": 0.55, "LAK": 0.46, "HSE06": 0.57}}, {"nucleus": "¹¹⁵In of atom 8", "is": "the most changed metal within 4 Å", "neighbours": "O at 2.10, 2.15, 2.19, 2.30, 2.36 and 2.38 Å; nearest metal Zn at 3.07 Å", "from_the_defect_Å": 2.57, "in_the_perfect_film": "O at 1.98, 2.02, 2.12 and 2.22 Å; nearest metal In at 3.15 Å", "moved_from_there_Å": 1.29, "in_the_perfect_film_in_r²SCAN": {"C_Q_MHz": -461, "η": 0.37}, "C_Q_MHz": {"r²SCAN": 180, "LAK": 179, "HSE06": 189}, "η": {"r²SCAN": 0.7, "LAK": 0.7, "HSE06": 0.7}}], "other_atoms_within_4_Å": {"columns": "the atom (and its neighbours), its distance from the defect in Å, C_Q in MHz in the perfect film in r²SCAN, the same here in r²SCAN, LAK and HSE06, and η here in r²SCAN", "rows": ["O 72 (In2Ga, was In3Ga) 1.73 2.75 2.06 1.93 2.12 0.81", "Zn 53 (4 O) 2.51 33.0 26.6 27.1 26.9 0.75", "O 79 (In2Zn2) 2.60 3.27 4.25 3.90 4.50 0.71", "In 14 (5 O) 2.72 153 -196 -195 -210 0.45", "O 117 (In3Zn, was In2Zn) 2.98 5.13 -2.06 -1.89 -2.20 0.32", "In 9 (5 O) 3.13 -145 146 144 155 0.45", "O 156 (InZn2) 3.18 4.80 4.27 4.00 4.46 0.26", "Ga 35 (4 O) 3.18 17.0 15.2 15.3 15.9 0.33", "Zn 65 (5 O, was 4 O) 3.39 15.4 13.3 13.7 13.7 0.85", "In 6 (6 O, was 5 O) 3.48 -346 -306 -302 -324 0.48", "O 118 (GaZn3) 3.49 -2.56 -2.26 -2.17 -2.40 0.81", "O 109 (In3Zn) 3.64 -1.93 -2.35 -2.24 -2.41 0.91", "O 83 (In2Zn2) 3.65 -2.98 -3.10 -2.90 -3.34 0.37", "O 160 (InZn2) 3.68 4.35 4.74 4.35 4.94 0.12", "O 134 (InZn3, was Zn3) 3.70 2.57 2.02 1.77 2.20 0.26", "O 107 (Zn4) 3.75 -2.83 -2.91 -2.82 -2.98 0.51", "Zn 71 (5 O) 3.81 -25.5 -27.6 -27.9 -28.7 0.67", "In 18 (6 O, was 5 O) 3.89 216 259 257 273 0.52", "O 137 (InZn3) 3.94 0.94 2.23 2.02 2.33 0.26", "Zn 70 (4 O) 3.95 -19.6 19.8 20.4 -20.7 1.00"]}, "run_times": ["r²SCAN ground state, with core levels and field gradients, in VASP, 2 runs (162 to 163 atoms): 586 to 588 s each on 16 vCPUs (AMD EPYC, Intel Xeon).", "LAK ground state, with core levels and field gradients, in VASP (163 atoms): 870 s on 16 vCPUs (Intel Xeon).", "HSE06 ground state, with core levels and field gradients, in VASP (163 atoms): 4,119 s on 16 vCPUs (AMD EPYC)."]}